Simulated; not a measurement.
{"formula": "Ti5TaFe6", "space_group": "Cmmm", "property": "relaxed structure and formation energy", "method": {"name": "r²SCAN", "program": "dft", "known_error": "On magnetic metals in our tests, it missed measured formation enthalpies by 0.08 eV per atom and volumes by 2% on average. Its competing phases and elements may have used any of our builds. Put on one zero, their energies agreed within 0.13 meV per atom in nine of ten, but about one magnetic run in fifty ended in another state."}, "notes": ["A learned potential took the relaxation's first steps, and DFT finished it. No distortion of lower symmetry was looked for, except any that an order of spins or orbitals brings, so the crystal may be unstable against one.", "The values with spin–orbit coupling rest on a further run, with no atom moved and the spins started along c. All the others leave it out.", "The hull is built from a list of measured and predicted phases of these elements, in the same method. Most of those were relaxed by a learned potential and then loosely by DFT, which in a few left the potential's cell as it was.", "In our tests the cohesive energies of 22 transition metals missed by 0.4 eV per atom on average, and a compound carries its elements' errors in proportion.", "The states at the Fermi level are averaged over about 0.1 eV.", "A label such as Ti1 counts that element's sites, in the structure's order.", "The formation energy is relative to ω-Ti (lower in r²SCAN than its usual form), bcc Ta and ferromagnetic bcc Fe.", "Our list of phases has no other structure of this formula, so none was compared.", "r²SCAN puts the magnetic metals Cr, Fe and Co too low in energy beside many of their compounds, so one that has been made can seem unstable, most of all where that element is among its competing phases. In our tests, the formation energies of CoSb, Co₂P, Zr₂Co, HfCo₂, FeGe, FeSi and Cr₃Si lay about 0.1 to 0.2 eV per atom above measured ones, but those of Pt's alloys with Cr or Fe (CrPt₃, FePt, FePt₃ and Fe₃Pt) lay about as far below.", "r²SCAN can give a metal moments that are too large, or that the real one lacks, and can choose the wrong order."], "caution": "Some of these results are doubtful; see the notes after them.", "structure": {"cell": {"a": 4.207, "b": 12.616, "c": 5.948}, "sites": [["Ti", "2a", 0, 0, 0], ["Ti", "4i", 0, 0.3331, 0], ["Ti", "4j", 0, 0.3316, 0.5], ["Ta", "2d", 0, 0, 0.5], ["Fe", "4l", 0, 0.5, 0.2494], ["Fe", "8n", 0, 0.1667, 0.2493]], "relaxed_in": "r²SCAN", "before_relaxation": {"source": "a calculated one from the Alexandria database", "space_group": "Cmmm", "cell": {"a": 4.204, "b": 12.595, "c": 5.949}, "sites": [["Ti", "2a", 0, 0, 0], ["Ti", "4i", 0, 0.333, 0], ["Ti", "4j", 0, 0.3315, 0.5], ["Ta", "2d", 0, 0, 0.5], ["Fe", "4l", 0, 0.5, 0.248], ["Fe", "8n", 0, 0.1673, 0.2488]]}}, "values": {"formation_energy_eV_per_atom": -0.188, "energy_above_hull_meV_per_atom": 20, "cohesive_energy_eV_per_atom": 5.14, "band_gap_eV": 0.0, "states_at_fermi_level_per_eV_per_atom": 0.5, "unenhanced_sommerfeld_coefficient_mJ_per_K2_per_mol_of_atoms": 1.18, "density_g_per_cm3": 7.95, "volume_Å3_per_atom": 13.15, "magnetic_order": "ferrimagnetic", "kind_of_order_is_decided_in_this_method": false, "net_moment_μB_per_formula_unit": 1.16, "formation_energy_with_spin_orbit_eV_per_atom": -0.191, "band_gap_with_spin_orbit_eV": 0.0, "states_at_fermi_level_with_spin_orbit_per_eV_per_atom": 0.52, "dimensions_of_bonding": 3, "is_polar": false, "nearest_neighbours_Å": {"Ti–Fe": 2.56, "Ta–Fe": 2.58}, "neighbours": {"Ti1": "8 Fe at 2.57 Å, 2 Ta at 2.97 Å and 4 Ti at 2.98 Å", "Ti2": "8 Fe (6 at 2.57 and 2 at 2.58 Å) and 6 Ti (4 at 2.97 and 2 at 2.98 Å)", "Ti3": "8 Fe (2 at 2.56, 4 at 2.58 and 2 at 2.59 Å), 4 Ti (2 at 2.94 and 2 at 2.97 Å) and 2 Ta at 2.99 Å", "Ta": "8 Fe at 2.58 Å and 6 Ti (2 at 2.97 and 4 at 2.99 Å)", "Fe1": "6 Ti (2 at 2.57, 2 at 2.58 and 2 at 2.59 Å), 2 Ta at 2.58 Å and 6 Fe (5 at 2.97 and 1 at 2.98 Å)", "Fe2": "7 Ti (1 at 2.56, 4 at 2.57 and 2 at 2.58 Å), 1 Ta at 2.58 Å and 6 Fe (5 at 2.97 and 1 at 2.98 Å)"}, "lowest_mixture_of_other_formulas": [{"formula": "TiFe", "space_group": "Pm-3m", "share_of_atoms": 0.667, "formation_energy_eV_per_atom": -0.228, "structure_is_from": "the Materials Project"}, {"formula": "TiFe2", "space_group": "Fd-3m", "share_of_atoms": 0.25, "formation_energy_eV_per_atom": -0.218, "structure_is_by_analogy": true}, {"formula": "Ta", "space_group": "P-42_1m", "share_of_atoms": 0.083, "formation_energy_eV_per_atom": -0.01, "lies_below_the_elements_reference": true, "structure_is_from": "the Materials Project"}], "energy_above_that_mixture_meV_per_atom": 20}, "notes_on_the_results": {"notes": ["The TiFe₂ in the mixture lies 7 meV per atom below a measured form, which is in space group P6_3/mmc (COD 1539904).", "The relaxed crystal is itself among the listed phases, one from Alexandria.", "The magnetic order is undecided, since the lowest states are too close to rank with confidence."]}, "run_times": {"relaxation_and_ground_state": ["The learned potential PET-OMat, first guess at the structure, which DFT may not use (12 atoms): 11 s on 4 vCPUs (AMD EPYC).", "r²SCAN single point (12 atoms, 72 k-points, spin-polarised): 55 s on 4 vCPUs (AMD EPYC).", "r²SCAN single point, 2 runs (12 atoms, spin-polarised, light settings): 31 s (270 k-points) and 3.9 min (320 k-points) on 16 vCPUs (AMD EPYC).", "r²SCAN relaxation, 5 runs (12 atoms, spin-polarised): from 30 s (270 k-points, 5 steps) to 73 s (270 k-points, 6 steps) on 16 vCPUs, summing to 3.9 min.", "r²SCAN single point (12 atoms, 320 k-points, light settings): 17 s on 4 vCPUs (AMD EPYC).", "r²SCAN single point, 95 runs (spin-polarised): from 11 s (12 atoms, 270 k-points, light settings) to 48 s (12 atoms, 320 k-points, light settings) on 16 vCPUs (AMD EPYC), summing to 38 min.", "r²SCAN single point with band energies (12 atoms, 540 k-points, bands at 244 k-points, spin-polarised): 34 s on 16 vCPUs (AMD EPYC).", "r²SCAN single point with density of states (12 atoms, 144 k-points, 1,152-point k-mesh for the density of states, spin-polarised): 24 s on 16 vCPUs (AMD EPYC).", "r²SCAN+SOC single point with density of states (12 atoms, 144 k-points, 1,152-point k-mesh for the density of states): 79 s on 16 vCPUs (AMD EPYC).", "Together these used 13 vCPU-hours."]}}